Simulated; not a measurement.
{"material": "monolayer ZrS₂ on In(101)", "family": "contacts to monolayer semiconductors", "design": {"channel": "ZrS2", "contact": "In", "face": null}, "system": "monolayer ZrS₂ on In(101)", "channel": "ZrS₂", "contact": "In", "contact_structure": "body-centred tetragonal", "contact_face": "(101)", "method": "One unstrained sheet on a slab of the contact, relaxed in r²SCAN+rVV10 by our DFT code, with 0.1 eV of Gaussian smearing, from a structure that the learned potential PET-MAD had chosen and relaxed. The Fermi level and the electrostatic potential are from r²SCAN+rVV10 single points in our DFT code. The work of separation is from r²SCAN+rVV10 single points on the whole and its two parts, in our DFT code. The free sheet's HSE06 band edges, from our DFT code, with corrections for spin–orbit coupling and the k-mesh from r²SCAN+rVV10 in VASP 6.6.1 (our patched build), are placed by the electrostatic potential at the sheet's innermost atoms. The values are the cells' weighted mean. The sheet can shift the work function even of this contact's underside, so that is taken from a single point on each bare slab, with the contact's atoms left in place, in r²SCAN+rVV10 in our DFT code. The change in the vacuum level is counted from that bare underside too, so it includes any change that the sheet makes by moving the contact's top atoms.", "check_against_measurements": {"summary": "Against published spectra of 18 monolayers on clean conductors (such as those of Bruix et al.), hole barriers were 0.20 eV off (root mean square, and 0.64 at worst), and the change from one channel to another 0.13 eV off, while three monolayer transistors' electron barriers (Xing et al. and Liu et al.) were 0.16 to 0.63 eV under the calculated ones. The change from one contact to another is much less sure: in those spectra it was 0.23 eV off, no better than predicting no change (0.20), and in devices, mostly of thicker flakes that were calculated as one sheet, it was 0.34 eV off against 0.42, a gain that rests on one laboratory's series, with only 5 of 14 large calculated changes measured at half their size or more. One more measured contact gave no result, as its relaxation didn't settle. A later comparison, with one spectrum each of MoSSe, WSSe, PtTe₂, phosphorene, arsenene and PbI₂ (such as that of Sakano et al.), was worse: their hole barriers were 0.38 eV off (0.73 for phosphorene), and a change of channel 0.41 eV, against 0.73 for predicting none. Beyond those, only the dichalcogenides of Mo and W, PtSe₂, InSe and GaSe were compared. The other properties, the metallic compounds and most of the other contacts weren't.", "properties": {"electron barrier": {"bar": "missed, with an error of 0.23 eV in a change of contact in spectra, against 0.20 for predicting no change, though it met the bar in devices and, over all the spectra, for a change of channel", "least_change_taken_as_resolved": "0.45 eV"}, "hole barrier": {"bar": "missed, with an error of 0.23 eV in a change of contact in spectra, against 0.20 for predicting no change, though it met the bar in devices and, over all the spectra, for a change of channel", "least_change_taken_as_resolved": "0.45 eV"}}, "failed": {"a barrier's change between two contacts, against spectra": "an error in a change of 0.23 eV, against a bar of 0.40 and 0.20 for predicting no change, though it beat that against devices"}}, "limits": "This is an ideal, clean and static contact to an undoped sheet, unlike a metal that is evaporated straight onto one. The free sheet's edges are moved rigidly, which leaves out the contact's screening of the gap and the mixing of their states. Barriers read from transistors can be far lower. Only pure Fe, Co and Ni have spin, and no charge density wave is looked for, though a contact's free top layer can relax into one. A thin slab's work function and the change in its vacuum level swing with its thickness, and the sheet can settle differently on each slab. Here the two slabs' changes are 0.18 eV apart (4.5% of the work function).", "definitions": "The electron barrier is the sheet's conduction edge less the Fermi level, and the hole barrier the Fermi level less its valence edge. The spacing is between the two facing planes of atoms. The work of separation parts the two without letting either relax.", "free_sheet": {"structure": "1T", "lattice_A": [3.678, 3.678], "ionisation_energy_eV": 7.059, "electron_affinity_eV": 5.073}, "values": {"electron_barrier_eV": null, "hole_barrier_eV": null, "work_function_of_slab_underside_eV": 3.925, "vacuum_level_change_on_adding_sheet_eV": 1.306, "rigid_work_of_separation_J_per_m2": 0.575, "spacing_between_outer_planes_A": 2.878}, "cells": [{"contact_thickness": "4 planes", "contact_strains": [0.0086, -0.0077], "area_A2": 152.31, "weight": 0.5, "values": {"electron_barrier_eV": null, "hole_barrier_eV": null, "work_function_of_slab_underside_eV": 3.84, "vacuum_level_change_on_adding_sheet_eV": 1.394, "rigid_work_of_separation_J_per_m2": 0.6, "spacing_between_outer_planes_A": 2.879}, "largest_force_eV_per_A": 0.037, "structure_from_learned_potential": {"cell_A": [[-0.0, 6.371, 0.0], [-23.908, -3.185, 0.0], [0.0, 0.0, 28.033]], "symbols": ["Zr", "S", "S", "Zr", "S", "S", "Zr", "S", "S", "Zr", "S", "S", "Zr", "S", "S", "Zr", "S", "S", "Zr", "S", "S", "Zr", "S", "S", "Zr", "S", "S", "Zr", "S", "S", "Zr", "S", "S", "Zr", "S", "S", "Zr", "S", "S", "In", "In", "In", "In", "In", "In", "In", "In", "In", "In", "In", "In", "In", "In", "In", "In", "In", "In", "In", "In", "In", "In", "In", "In", "In", "In", "In", "In", "In", "In", "In", "In", "In", "In", "In", "In", "In", "In", "In", "In", "In", "In", "In", "In", "In", "In", "In", "In", "In", "In", "In", "In", "In", "In", "In", "In", "In", "In", "In", "In", "In", "In", "In", "In"], "positions_A": [[-26.242, 4.531, 19.597], [-26.246, 6.649, 21.025], [-24.392, 5.597, 18.116], [-22.561, 4.521, 19.609], [-22.55, 6.654, 21.024], [-20.724, 5.567, 18.106], [-24.395, 7.715, 19.614], [-24.406, 9.841, 21.033], [-22.575, 8.78, 18.107], [-18.885, 4.524, 19.611], [-18.897, 6.654, 21.024], [-17.055, 5.594, 18.115], [-20.726, 7.712, 19.576], [-20.723, 9.82, 21.026], [-18.87, 8.777, 18.11], [-15.199, 4.525, 19.586], [-15.204, 6.638, 21.027], [-13.361, 5.587, 18.104], [-17.046, 7.711, 19.616], [-17.036, 9.841, 21.027], [-15.207, 8.756, 18.108], [-11.536, 4.531, 19.606], [-11.528, 6.653, 21.032], [-9.691, 5.589, 18.111], [-13.37, 7.701, 19.598], [-13.373, 9.833, 21.022], [-11.529, 8.78, 18.115], [-7.848, 4.528, 19.587], [-7.843, 6.649, 21.018], [-6.008, 5.595, 18.095], [-9.687, 7.715, 19.611], [-9.684, 9.841, 21.023], [-7.861, 8.767, 18.104], [-4.172, 4.521, 19.589], [-4.173, 6.648, 21.015], [-2.327, 5.58, 18.111], [-6.005, 7.713, 19.587], [-6.012, 9.836, 21.014], [-4.162, 8.77, 18.097], [-20.824, -1.5, 15.227], [-14.865, -1.516, 15.011], [-17.736, -0.417, 15.259], [-20.947, 1.571, 14.942], [-12.117, -0.153, 15.076], [-15.0, 1.776, 15.22], [-18.082, 2.766, 15.237], [-5.957, -0.029, 15.192], [-8.698, 2.062, 15.242], [-11.762, 2.951, 15.24], [0.253, -0.209, 15.201], [-3.165, 1.907, 15.177], [-5.921, 3.288, 14.994], [-9.117, 5.289, 15.244], [-0.118, 2.891, 15.218], [-2.728, 5.149, 15.236], [-19.166, -1.593, 12.356], [-13.188, -1.593, 12.356], [-16.177, 0.0, 12.356], [-19.166, 1.593, 12.356], [-10.2, 0.0, 12.356], [-13.188, 1.593, 12.356], [-16.177, 3.185, 12.356], [-4.223, 0.0, 12.356], [-7.212, 1.593, 12.356], [-10.2, 3.185, 12.356], [-22.154, 3.185, 12.356], [-1.235, 1.593, 12.356], [-4.223, 3.185, 12.356], [-7.212, 4.778, 12.356], [-22.154, 0.0, 12.356], [-1.235, 4.778, 12.356], [-17.412, -1.593, 9.71], [-11.435, 4.778, 9.71], [-14.423, 0.0, 9.71], [-17.412, 1.593, 9.71], [-8.446, 0.0, 9.71], [-11.435, 1.593, 9.71], [-14.423, 3.185, 9.71], [-2.469, 0.0, 9.71], [-5.458, 1.593, 9.71], [-8.446, 3.185, 9.71], [-20.4, 3.185, 9.71], [-23.389, -1.593, 9.71], [-2.469, 3.185, 9.71], [-5.458, 4.778, 9.71], [-20.4, 0.0, 9.71], [-23.389, 1.593, 9.71], [-15.658, -1.593, 7.0], [-9.681, 4.778, 7.0], [-12.669, 0.0, 7.0], [-15.658, 1.593, 7.0], [-6.692, 0.0, 7.0], [-9.681, 1.593, 7.0], [-12.669, 3.185, 7.0], [-0.715, 0.0, 7.0], [-3.704, 1.593, 7.0], [-6.692, 3.185, 7.0], [-18.646, 3.185, 7.0], [-21.635, -1.593, 7.0], [-0.715, 3.185, 7.0], [-3.704, 4.778, 7.0], [-18.646, 0.0, 7.0], [-21.635, 1.593, 7.0]]}, "structure_after_dft": {"cell_A": [[-0.0, 6.371, 0.0], [-23.908, -3.185, 0.0], [0.0, 0.0, 28.033]], "symbols": ["Zr", "S", "S", "Zr", "S", "S", "Zr", "S", "S", "Zr", "S", "S", "Zr", "S", "S", "Zr", "S", "S", "Zr", "S", "S", "Zr", "S", "S", "Zr", "S", "S", "Zr", "S", "S", "Zr", "S", "S", "Zr", "S", "S", "Zr", "S", "S", "In", "In", "In", "In", "In", "In", "In", "In", "In", "In", "In", "In", "In", "In", "In", "In", "In", "In", "In", "In", "In", "In", "In", "In", "In", "In", "In", "In", "In", "In", "In", "In", "In", "In", "In", "In", "In", "In", "In", "In", "In", "In", "In", "In", "In", "In", "In", "In", "In", "In", "In", "In", "In", "In", "In", "In", "In", "In", "In", "In", "In", "In", "In", "In"], "positions_A": [[-26.254, 4.53, 19.548], [-26.254, 6.648, 20.975], [-24.405, 5.595, 18.056], [-22.57, 4.526, 19.563], [-22.557, 6.659, 20.968], [-20.736, 5.568, 18.045], [-24.407, 7.718, 19.559], [-24.414, 9.839, 20.981], [-22.588, 8.785, 18.045], [-18.888, 4.531, 19.556], [-18.906, 6.659, 20.965], [-17.079, 5.608, 18.034], [-20.736, 7.723, 19.509], [-20.729, 9.824, 20.971], [-18.875, 8.787, 18.04], [-15.212, 4.539, 19.486], [-15.214, 6.632, 20.963], [-13.347, 5.602, 18.036], [-17.056, 7.714, 19.563], [-17.035, 9.848, 20.956], [-15.215, 8.746, 18.038], [-11.542, 4.528, 19.565], [-11.529, 6.656, 20.973], [-9.696, 5.572, 18.052], [-13.372, 7.712, 19.558], [-13.397, 9.846, 20.961], [-11.547, 8.785, 18.05], [-7.859, 4.525, 19.558], [-7.864, 6.654, 20.971], [-6.024, 5.591, 18.05], [-9.692, 7.719, 19.529], [-9.695, 9.826, 20.978], [-7.853, 8.777, 18.044], [-4.178, 4.527, 19.544], [-4.179, 6.648, 20.972], [-2.34, 5.582, 18.05], [-6.022, 7.715, 19.55], [-6.015, 9.834, 20.974], [-4.178, 8.768, 18.046], [-21.091, -1.548, 15.212], [-15.142, -1.575, 15.06], [-18.1, -0.115, 15.169], [-21.121, 1.62, 15.099], [-12.203, -0.021, 15.138], [-15.128, 1.629, 15.227], [-18.13, 3.056, 15.193], [-6.16, 0.063, 15.226], [-9.073, 1.802, 15.159], [-12.098, 3.149, 15.198], [-0.145, -0.007, 15.089], [-3.234, 1.74, 15.186], [-6.149, 3.279, 15.053], [-9.226, 5.007, 15.228], [-0.221, 3.14, 15.228], [-3.106, 4.941, 15.197], [-19.166, -1.593, 12.391], [-13.188, -1.593, 12.391], [-16.177, 0.0, 12.391], [-19.166, 1.593, 12.391], [-10.2, 0.0, 12.391], [-13.188, 1.593, 12.391], [-16.177, 3.185, 12.391], [-4.223, 0.0, 12.391], [-7.212, 1.593, 12.391], [-10.2, 3.185, 12.391], [-22.154, 3.185, 12.391], [-1.235, 1.593, 12.391], [-4.223, 3.185, 12.391], [-7.212, 4.778, 12.391], [-22.154, 0.0, 12.391], [-1.235, 4.778, 12.391], [-17.412, -1.593, 9.753], [-11.435, 4.778, 9.753], [-14.423, 0.0, 9.753], [-17.412, 1.593, 9.753], [-8.446, 0.0, 9.753], [-11.435, 1.593, 9.753], [-14.423, 3.185, 9.753], [-2.469, 0.0, 9.753], [-5.458, 1.593, 9.753], [-8.446, 3.185, 9.753], [-20.4, 3.185, 9.753], [-23.389, -1.593, 9.753], [-2.469, 3.185, 9.753], [-5.458, 4.778, 9.753], [-20.4, 0.0, 9.753], [-23.389, 1.593, 9.753], [-15.658, -1.593, 7.07], [-9.681, 4.778, 7.07], [-12.669, 0.0, 7.07], [-15.658, 1.593, 7.07], [-6.692, 0.0, 7.07], [-9.681, 1.593, 7.07], [-12.669, 3.185, 7.07], [-0.715, 0.0, 7.07], [-3.704, 1.593, 7.07], [-6.692, 3.185, 7.07], [-18.646, 3.185, 7.07], [-21.635, -1.593, 7.07], [-0.715, 3.185, 7.07], [-3.704, 4.778, 7.07], [-18.646, 0.0, 7.07], [-21.635, 1.593, 7.07]]}}, {"contact_thickness": "5 planes", "contact_strains": [0.0086, -0.0077], "area_A2": 152.31, "weight": 0.5, "values": {"electron_barrier_eV": null, "hole_barrier_eV": null, "work_function_of_slab_underside_eV": 4.009, "vacuum_level_change_on_adding_sheet_eV": 1.218, "rigid_work_of_separation_J_per_m2": 0.55, "spacing_between_outer_planes_A": 2.878}, "largest_force_eV_per_A": 0.031, "structure_from_learned_potential": {"cell_A": [[-0.0, 6.371, 0.0], [-23.908, -3.185, 0.0], [0.0, 0.0, 30.743]], "symbols": ["Zr", "S", "S", "Zr", "S", "S", "Zr", "S", "S", "Zr", "S", "S", "Zr", "S", "S", "Zr", "S", "S", "Zr", "S", "S", "Zr", "S", "S", "Zr", "S", "S", "Zr", "S", "S", "Zr", "S", "S", "Zr", "S", "S", "Zr", "S", "S", "In", "In", "In", "In", "In", "In", "In", "In", "In", "In", "In", "In", "In", "In", "In", "In", "In", "In", "In", "In", "In", "In", "In", "In", "In", "In", "In", "In", "In", "In", "In", "In", "In", "In", "In", "In", "In", "In", "In", "In", "In", "In", "In", "In", "In", "In", "In", "In", "In", "In", "In", "In", "In", "In", "In", "In", "In", "In", "In", "In", "In", "In", "In", "In", "In", "In", "In", "In", "In", "In", "In", "In", "In", "In", "In", "In", "In", "In", "In", "In"], "positions_A": [[-31.232, 2.901, 22.306], [-31.226, 5.032, 23.73], [-29.388, 3.959, 20.822], [-27.546, 2.911, 22.324], [-27.56, 5.039, 23.739], [-25.725, 3.977, 20.82], [-29.396, 6.1, 22.302], [-29.394, 8.214, 23.736], [-27.541, 7.165, 20.825], [-23.872, 2.909, 22.288], [-23.874, 5.019, 23.736], [-22.019, 3.974, 20.819], [-25.712, 6.091, 22.32], [-25.7, 8.222, 23.735], [-23.872, 7.136, 20.817], [-20.199, 2.91, 22.326], [-20.19, 5.037, 23.743], [-18.359, 3.96, 20.823], [-22.034, 6.089, 22.319], [-22.047, 8.22, 23.735], [-20.202, 7.162, 20.829], [-16.518, 2.899, 22.302], [-16.517, 5.027, 23.732], [-14.678, 3.977, 20.817], [-18.349, 6.095, 22.31], [-18.352, 8.213, 23.738], [-16.521, 7.15, 20.814], [-12.839, 2.912, 22.316], [-12.84, 5.038, 23.733], [-11.007, 3.967, 20.821], [-14.686, 6.098, 22.307], [-14.679, 8.218, 23.735], [-12.834, 7.158, 20.819], [-9.153, 2.912, 22.308], [-9.164, 5.034, 23.734], [-7.321, 3.971, 20.812], [-11.0, 6.099, 22.308], [-10.998, 8.22, 23.734], [-9.157, 7.164, 20.815], [-21.079, -1.988, 17.918], [-14.825, -1.748, 17.931], [-17.764, 0.215, 17.817], [-20.723, 1.172, 17.955], [-12.076, 0.541, 17.956], [-15.013, 1.528, 17.72], [-18.03, 3.479, 17.941], [-5.774, 0.289, 17.958], [-8.971, 1.47, 17.901], [-11.717, 3.72, 17.951], [-0.005, -0.021, 17.669], [-2.764, 1.284, 17.926], [-6.082, 3.41, 17.79], [-8.846, 4.761, 17.757], [0.06, 3.267, 17.931], [-3.081, 4.413, 17.94], [-19.166, -1.593, 15.065], [-13.188, -1.593, 15.065], [-16.177, 0.0, 15.065], [-19.166, 1.593, 15.065], [-10.2, 0.0, 15.065], [-13.188, 1.593, 15.065], [-16.177, 3.185, 15.065], [-4.223, 0.0, 15.065], [-7.212, 1.593, 15.065], [-10.2, 3.185, 15.065], [-22.154, 3.185, 15.065], [-1.235, 1.593, 15.065], [-4.223, 3.185, 15.065], [-7.212, 4.778, 15.065], [-22.154, 0.0, 15.065], [-1.235, 4.778, 15.065], [-17.412, -1.593, 12.382], [-11.435, 4.778, 12.382], [-14.423, 0.0, 12.382], [-17.412, 1.593, 12.382], [-8.446, 0.0, 12.382], [-11.435, 1.593, 12.382], [-14.423, 3.185, 12.382], [-2.469, 0.0, 12.382], [-5.458, 1.593, 12.382], [-8.446, 3.185, 12.382], [-20.4, 3.185, 12.382], [-23.389, -1.593, 12.382], [-2.469, 3.185, 12.382], [-5.458, 4.778, 12.382], [-20.4, 0.0, 12.382], [-23.389, 1.593, 12.382], [-15.658, -1.593, 9.721], [-9.681, 4.778, 9.721], [-12.669, 0.0, 9.721], [-15.658, 1.593, 9.721], [-6.692, 0.0, 9.721], [-9.681, 1.593, 9.721], [-12.669, 3.185, 9.721], [-0.715, 0.0, 9.721], [-3.704, 1.593, 9.721], [-6.692, 3.185, 9.721], [-18.646, 3.185, 9.721], [-21.635, -1.593, 9.721], [-0.715, 3.185, 9.721], [-3.704, 4.778, 9.721], [-18.646, 0.0, 9.721], [-21.635, 1.593, 9.721], [-13.904, -1.593, 7.0], [-7.927, 4.778, 7.0], [-10.916, 0.0, 7.0], [-13.904, 1.593, 7.0], [-4.939, 0.0, 7.0], [-7.927, 1.593, 7.0], [-10.916, 3.185, 7.0], [-22.869, 3.185, 7.0], [-1.95, 1.593, 7.0], [-4.939, 3.185, 7.0], [-16.892, 3.185, 7.0], [-19.881, -1.593, 7.0], [-22.869, 0.0, 7.0], [-1.95, 4.778, 7.0], [-16.892, 0.0, 7.0], [-19.881, 1.593, 7.0]]}, "structure_after_dft": {"cell_A": [[-0.0, 6.371, 0.0], [-23.908, -3.185, 0.0], [0.0, 0.0, 30.743]], "symbols": ["Zr", "S", "S", "Zr", "S", "S", "Zr", "S", "S", "Zr", "S", "S", "Zr", "S", "S", "Zr", "S", "S", "Zr", "S", "S", "Zr", "S", "S", "Zr", "S", "S", "Zr", "S", "S", "Zr", "S", "S", "Zr", "S", "S", "Zr", "S", "S", "In", "In", "In", "In", "In", "In", "In", "In", "In", "In", "In", "In", "In", "In", "In", "In", "In", "In", "In", "In", "In", "In", "In", "In", "In", "In", "In", "In", "In", "In", "In", "In", "In", "In", "In", "In", "In", "In", "In", "In", "In", "In", "In", "In", "In", "In", "In", "In", "In", "In", "In", "In", "In", "In", "In", "In", "In", "In", "In", "In", "In", "In", "In", "In", "In", "In", "In", "In", "In", "In", "In", "In", "In", "In", "In", "In", "In", "In", "In", "In"], "positions_A": [[-31.228, 2.916, 22.255], [-31.219, 5.047, 23.672], [-29.389, 3.964, 20.748], [-27.549, 2.924, 22.268], [-27.558, 5.052, 23.676], [-25.741, 3.997, 20.737], [-29.394, 6.11, 22.223], [-29.391, 8.217, 23.677], [-27.538, 7.179, 20.747], [-23.87, 2.922, 22.187], [-23.872, 5.021, 23.66], [-22.007, 3.995, 20.734], [-25.712, 6.107, 22.262], [-25.691, 8.24, 23.663], [-23.873, 7.137, 20.734], [-20.194, 2.922, 22.264], [-20.185, 5.051, 23.67], [-18.355, 3.96, 20.741], [-22.034, 6.106, 22.258], [-22.052, 8.239, 23.662], [-20.209, 7.178, 20.745], [-16.517, 2.914, 22.247], [-16.524, 5.045, 23.668], [-14.677, 3.985, 20.748], [-18.346, 6.104, 22.217], [-18.352, 8.214, 23.669], [-16.504, 7.168, 20.739], [-12.837, 2.92, 22.252], [-12.836, 5.041, 23.676], [-11.0, 3.978, 20.752], [-14.682, 6.107, 22.253], [-14.677, 8.228, 23.677], [-12.831, 7.161, 20.749], [-9.152, 2.922, 22.256], [-9.16, 5.044, 23.682], [-7.329, 3.986, 20.745], [-10.998, 6.109, 22.255], [-11.0, 8.229, 23.679], [-9.157, 7.171, 20.753], [-21.02, -1.895, 17.885], [-14.888, -1.593, 17.927], [-17.84, 0.008, 17.815], [-20.808, 1.281, 17.929], [-12.05, 0.391, 17.918], [-15.031, 1.632, 17.737], [-17.992, 3.238, 17.886], [-5.886, 0.089, 17.924], [-8.974, 1.642, 17.918], [-11.808, 3.573, 17.941], [-0.011, -0.141, 17.721], [-2.853, 1.31, 17.93], [-6.092, 3.244, 17.785], [-8.906, 4.889, 17.746], [0.024, 3.097, 17.902], [-3.062, 4.462, 17.896], [-19.166, -1.593, 15.063], [-13.188, -1.593, 15.063], [-16.177, 0.0, 15.063], [-19.166, 1.593, 15.063], [-10.2, 0.0, 15.063], [-13.188, 1.593, 15.063], [-16.177, 3.185, 15.063], [-4.223, 0.0, 15.063], [-7.212, 1.593, 15.063], [-10.2, 3.185, 15.063], [-22.154, 3.185, 15.063], [-1.235, 1.593, 15.063], [-4.223, 3.185, 15.063], [-7.212, 4.778, 15.063], [-22.154, 0.0, 15.063], [-1.235, 4.778, 15.063], [-17.412, -1.593, 12.411], [-11.435, 4.778, 12.411], [-14.423, 0.0, 12.411], [-17.412, 1.593, 12.411], [-8.446, 0.0, 12.411], [-11.435, 1.593, 12.411], [-14.423, 3.185, 12.411], [-2.469, 0.0, 12.411], [-5.458, 1.593, 12.411], [-8.446, 3.185, 12.411], [-20.4, 3.185, 12.411], [-23.389, -1.593, 12.411], [-2.469, 3.185, 12.411], [-5.458, 4.778, 12.411], [-20.4, 0.0, 12.411], [-23.389, 1.593, 12.411], [-15.658, -1.593, 9.786], [-9.681, 4.778, 9.786], [-12.669, 0.0, 9.786], [-15.658, 1.593, 9.786], [-6.692, 0.0, 9.786], [-9.681, 1.593, 9.786], [-12.669, 3.185, 9.786], [-0.715, 0.0, 9.786], [-3.704, 1.593, 9.786], [-6.692, 3.185, 9.786], [-18.646, 3.185, 9.786], [-21.635, -1.593, 9.786], [-0.715, 3.185, 9.786], [-3.704, 4.778, 9.786], [-18.646, 0.0, 9.786], [-21.635, 1.593, 9.786], [-13.904, -1.593, 7.091], [-7.927, 4.778, 7.091], [-10.916, 0.0, 7.091], [-13.904, 1.593, 7.091], [-4.939, 0.0, 7.091], [-7.927, 1.593, 7.091], [-10.916, 3.185, 7.091], [-22.869, 3.185, 7.091], [-1.95, 1.593, 7.091], [-4.939, 3.185, 7.091], [-16.892, 3.185, 7.091], [-19.881, -1.593, 7.091], [-22.869, 0.0, 7.091], [-1.95, 4.778, 7.091], [-16.892, 0.0, 7.091], [-19.881, 1.593, 7.091]]}}], "notes_on_the_results": {"why_null": "Values of electron_barrier_eV and hole_barrier_eV that aren't known to be sound are left out.", "notes": ["in the second cell, the contact's top atoms have rearranged, by up to 0.43 Å over the learned potential's relaxation and DFT's, while the slab's underside was held flat, so the barriers and the step in the vacuum level include any change that this makes in the contact"]}, "run_times": ["starting structure from the learned potential PET-MAD, 2 runs (103 to 119 atoms): 45 to 71 s each on 16 vCPUs (AMD EPYC, Intel Xeon).", "r²SCAN+rVV10 relaxation in our DFT code, 2 runs (103 to 119 atoms): 568 to 838 s each on 60 vCPUs (AMD EPYC).", "r²SCAN+rVV10 single point in our DFT code, 2 runs (103 to 119 atoms): 184 to 310 s each on 60 vCPUs (AMD EPYC).", "r²SCAN+rVV10 single points on the whole and its two parts in our DFT code, 2 runs (103 to 119 atoms): 194 to 289 s each on 60 vCPUs (AMD EPYC).", "single point in r²SCAN+rVV10, in our DFT code, 2 runs (64 to 80 atoms): 89 to 390 s each on 16 vCPUs (AMD EPYC, Intel Xeon)."]}